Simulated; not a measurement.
{"formula": "Sc6Sn2ON", "space_group": "Fm-3m", "property": "Bader charges", "method": {"name": "r²SCAN, with Bader's analysis of the density", "program": "our DFT code", "known_error": "In our tests on over 100 crystals, our DFT code's and VASP's mean charges of an element differed by 0.01 e in the median, and by about 0.3 e at most, in perchlorates, where our DFT code's match a calculation with all the electrons."}, "notes": ["A Bader charge is not an oxidation state: in a salt it's usually smaller, and in an alloy it also counts how the atoms share the space.", "Our own script averages the atoms' charges, and gives any maximum of the density on a bond between two like atoms of a non-metal or metalloid to those atoms.", "Electrons between the atoms, as in an electride, count as an atom's unless the density has a maximum there.", "The values leave out spin–orbit coupling."], "structure": {"cell": {"a": 8.877}, "sites": [["Sc", "24e", 0.2524, 0, 0], ["Sn", "8c", 0.25, 0.25, 0.25], ["O", "4a", 0, 0, 0], ["N", "4b", 0.5, 0.5, 0.5]], "relaxed_in": "r²SCAN", "starting_structure": "a calculated one from the Alexandria database"}, "values": {"mean_charges_e": {"Sc": 1.4, "Sn": -2.35, "O": -1.59, "N": -2.11}, "mean_basin_volumes_Å3": {"Sc": 12.0, "Sn": 38.1, "O": 12.5, "N": 14.4}}, "ground_state": {"method": "r²SCAN", "program": "our DFT code", "energy_above_hull_meV_per_atom": 51, "magnetic_order": "none"}, "run_times": {"this_property": ["Our DFT code, r²SCAN single point with Bader charges (10 atoms, 8×8×8 k-mesh): 10 s on 4 vCPUs (AMD EPYC)."]}}